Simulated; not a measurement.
{"step": "Ru(C2H5)Cl(CO)3* + H* → RuCl(CO)3* + C2H6*", "face": "RuAl(100)", "about": "Part of a network of reactions for the thermal atomic layer deposition of RuAl on itself. The slab was cut from the crystal at rev-vdW-DF2's lattice (a = 2.993 Å), and is 8.8 Å thick, with its lowest 57% of atoms held and Al outermost. In rev-vdW-DF2 it had the lowest surface energy of 8 endings of 5 low-index faces that aren't polar, each in its smallest cell, at chemical potentials midway between those of the film's equilibria with its two neighbouring solids. In rev-vdW-DF2's tests of this slab with Cl, CO and an adatom, a finer k-mesh than the energies' moved an energy of adsorption by up to 0.02 eV (0.9%), a wider cell (where the site was the same) by 0.02 eV (0.9%), and more held layers by 0.02 eV (1.2%), where the percentages are of those energies' mean size.", "method": "Plane-wave PAW DFT in our DFT code. rev-vdW-DF2 made the structures and vibrations, from starts that learned potentials proposed, and r²SCAN+rVV10, optB88-vdW and RPBE are single points on those structures. optB88-vdW is close kin to rev-vdW-DF2, so their agreement shows little, and RPBE has no dispersion, so it binds large fragments too weakly. A star marks what is adsorbed. Each fragment is alone in its cell on a clean face, where a film that grows is crowded and rough. Energies are electronic, with no zero-point energy unless they say so. The slab is Al72Ru54, with its lowest 72 atoms held, in a cell of 1.61 nm² by 27.5 Å, with a dipole correction. Its k-mesh is 2×2 shifted for structures and 3×3 for energies, which are extrapolated from a Gaussian smearing of 0.2 eV. Each energy had a search for lower electronic states. rev-vdW-DF2's also tested for a magnet, and the other methods have spin only where it found one. Wavenumbers are with the slab held still, so by the reduced mass the stretch of a bond to one of its atoms is too low, by up to about half where that atom is much the lighter. Reactants and products are each at their lowest found, and apart, from runs that aren't among those timed here. Atoms count as bonded within 1.22 times the sum of their covalent radii plus 0.1 Å, and hollows of different stacking aren't told apart.", "search": "The learned potential PET-MAD began 18 scans and 40 guesses with the bonds half made, and refined the lowest, which it also tried at 24 other places. Another learned potential climbed from 32 copies of the lowest tops. DFT tried 4 of the lowest paths, and a lower one may exist. Moves between sites and conformers are taken to be faster than the step. One calculator jumped between all these structures, which is the likely cause of any warning on its trajectory's energy.", "known_errors": ["Against 15 barriers of small molecules on Ru, Rh, Ir and NiAl, derived from measurements (three are those of functionals that match molecular beams, one of them RPBE), the mean absolute error was 0.41 eV (46% of the mean size) in rev-vdW-DF2, 0.50 (55%) in r²SCAN+rVV10, 0.35 (39%) in optB88-vdW and 0.16 (18%) in RPBE. On average rev-vdW-DF2 put the 7 from the gas 0.56 eV (77%) too low, the 5 splittings on the surface 0.29 eV (31%) too low and the 3 recombinations 0.28 eV (22%) too high. In rev-vdW-DF2, 29 differences between them of over 0.2 eV (0.87 on average) were 58% off, and 86% had the right sign. So rev-vdW-DF2 missed our pass mark (0.2 eV and 25%, with differences under 50% off and 85% right in sign). RPBE met it. Trends between faces are barely tested. No measured case had a halogen, a precursor or a large ligand, or was on Mo or a silicide.", "In all 26 whole reactions that were checked against tabulated enthalpies (of metal halides, carbonyls and RuO₄), all four methods put the way from the gaseous precursor to the film too far uphill, by a mean 1.6 to 1.9 eV a molecule (47% to 57% of the mean size). Their spread doesn't show this error, and how it's shared among the steps is unknown.", "A random 162 steps were searched again on PET-MAD alone, about three times as hard and from another seed. In rev-vdW-DF2 its top was over 0.1 eV lower (about 14% of a typical barrier) in 24, and that much higher in 11. Only 10 of the lower ones were converged saddles that lead to the products, and those were at most 0.5 eV lower.", "As a test of the program alone, VASP made r²SCAN+rVV10 single points on the same structures for 1099 steps of smaller fragments without spin. Its barriers differed from our DFT code's by a mean 0.004 eV (0.6% of their mean size), and by at most 0.03."], "outcome": "The top is a saddle that was converged on DFT's forces, with a negative curvature along its mode. DFT relaxations from its two sides gave the structures before and after it. Those could stop at 0.05 eV/Å, so either may be a shelf and no true minimum.", "top_above_the_reactants_eV": {"rev-vdW-DF2": 1.64, "r²SCAN+rVV10": 1.64, "optB88-vdW": 1.68, "RPBE": 1.69, "range": "0.05 eV, 3% of their mean size (0.04 eV without RPBE)"}, "reaction_energy_eV": {"rev-vdW-DF2": -0.85, "r²SCAN+rVV10": -1.06, "optB88-vdW": -0.69, "RPBE": -0.9, "range": "0.37 eV, 42% of their mean size (0.37 eV without RPBE)", "signs": "agree"}, "rates": {"about": "By transition-state theory, at kT/h over the highest in free energy of the top and the two sides, with no tunnelling, diffusion or count of equivalent paths. Where two fragments meet, a constant is per site, and is to be multiplied by both coverages. The adsorbate's atoms vibrate harmonically on a rigid slab, with imaginary modes and those under 50 cm⁻¹ raised to that, which understates the entropy of what is loosely bound.", "°C": [200, 300, 400], "forward": {"rev-vdW-DF2_zero_point_change_to_the_top_eV": -0.03, "rev-vdW-DF2_prefactor_over_the_top_at_300_°C_per_s": "3.7e+12", "log10_rate_constant_per_s": {"rev-vdW-DF2": [-4.6, -1.6, 0.5], "r²SCAN+rVV10": [-4.7, -1.6, 0.5], "optB88-vdW": [-5.0, -1.9, 0.2], "RPBE": [-5.1, -2.0, 0.1], "range": [0.5, 0.4, 0.4], "range_without_RPBE": [0.4, 0.3, 0.3]}}, "backward": {"rev-vdW-DF2_zero_point_change_to_the_top_eV": -0.09, "rev-vdW-DF2_prefactor_over_the_top_at_300_°C_per_s": "4.3e+10", "log10_rate_constant_per_s": {"rev-vdW-DF2": [-14.9, -10.5, -7.4], "r²SCAN+rVV10": [-17.2, -12.4, -9.0], "optB88-vdW": [-13.6, -9.4, -6.5], "RPBE": [-15.9, -11.3, -8.1], "range": [3.6, 3.0, 2.5], "range_without_RPBE": [3.6, 3.0, 2.5]}}}, "in_rev-vdW-DF2": {"apart": {"Ru(C2H5)Cl(CO)3*": "Ru to 3 Al; C to 1 Al (×2); Cl to 1 Al", "H*": "H to 1 Al", "RuCl(CO)3*": "Ru to 3 Al and 1 Ru; C to 4 Al and 1 Ru; O to 2 Al; Cl to 1 Al", "C2H6*": "no bond to the slab"}, "along_the_path": {"before": {"eV_against_the_top_on_the_structures_mesh": -0.52, "parting_Ru1–C2_Å": 2.23, "forming_C2–H16_Å": 2.67, "bonded": "Ru to 1 Al; C to 1 Al (×2); O to 1 Al (×2); Cl to 1 Al"}, "top": {"eV_against_the_top_on_the_structures_mesh": 0.0, "parting_Ru1–C2_Å": 2.35, "forming_C2–H16_Å": 1.56, "bonded": "Ru to 1 Al; C to 1 Al; O to 1 Al (×2); C to 2 Al; Cl to 1 Al"}, "after": {"eV_against_the_top_on_the_structures_mesh": -1.26, "parting_Ru1–C2_Å": 5.17, "forming_C2–H16_Å": 1.1, "bonded": "Ru to 2 Al; C to 1 Al (×2); O to 1 Al (×2); Cl to 1 Al"}}, "at_the_top": {"bonds_to_the_slab_Å": {"Ru1–Al(s)": [2.88], "C11–Al(s)": [2.27], "O12–Al(s)": [1.97], "C13–Al(s)": [2.03, 2.55], "O14–Al(s)": [1.89], "Cl15–Al(s)": [2.28]}, "own_bonds_Å": {"Ru1–C2": 2.35, "C2–C5": 1.52, "Ru1–C9": 1.91, "C9–O10": 1.16, "Ru1–C11": 1.84, "C11–O12": 1.25, "Ru1–C13": 2.16, "C13–O14": 1.31, "Ru1–Cl15": 2.72, "Ru1–H16": 1.62}, "bader_charge_e": -2.88, "bader_charges_e": {"Ru1": 0.66, "C2": -0.13, "C5": 0.04, "C9": 0.93, "O10": -1.12, "C11": 0.27, "O12": -1.32, "C13": -0.14, "O14": -1.3, "Cl15": -0.78}, "work_function_eV": {"clean": 3.39, "with_it": 4.25}, "largest_move_of_a_slab_atom_Å": 0.18, "wavenumbers_cm-1": "854i 32 43 56 72 76 93 98 105 120 138 143 221 234 238 256 268 280 331 367 415 425 440 471 512 542 572 633 697 776 928 976 1030 1127 1159 1220 1368 1418 1444 1448 1488 1976 2028 2935 2944 2984 2992 3023", "structure_Å": "Ru1 0.00 0.00 2.92; C2 1.11 -1.48 4.37; H3 1.48 -2.36 3.82; H4 1.95 -0.77 4.44; C5 0.55 -1.85 5.73; H6 -0.33 -2.51 5.65; H7 1.31 -2.38 6.32; H8 0.24 -0.97 6.31; C9 -0.65 0.82 4.51; O10 -0.98 1.37 5.48; C11 -1.49 0.70 2.10; O12 -2.54 1.37 2.02; C13 1.49 -0.96 1.69; O14 2.68 -0.46 1.90; Cl15 1.39 2.28 2.39; H16 -0.22 -1.48 3.55; Al(s) -0.75 -0.17 0.14; Al(s) -2.88 1.89 0.14; Al(s) 3.39 -0.21 0.17; Al(s) 1.30 -2.27 0.14; Al(s) 1.30 1.96 0.14"}}, "notes": ["Whatever has over nine atoms other than H is in a wider cell than the rest. Each energy is taken against its own cell's clean slab."], "run_times": ["a search for a fragment's poses with the learned potential PET-MAD (141 atoms): 908 s on 16 vCPUs (AMD EPYC).", "a search for a step's saddles with the learned potential PET-MAD (142 atoms): 2,589 s on 16 vCPUs (AMD EPYC).", "rev-vdW-DF2 search for a saddle and its ends in our DFT code, with the learned potential PET-MAD choosing the steps, 2 runs (142 atoms): 2,399 to 4,498 s each on 16 vCPUs (AMD EPYC, Intel Xeon).", "rev-vdW-DF2 relaxation of a slab in our DFT code (126 atoms): 84 s on 16 vCPUs (AMD EPYC).", "rev-vdW-DF2 single point on a slab in our DFT code, with a search for lower electronic states, 3 runs (126 to 142 atoms): 52 to 442 s each on 16 vCPUs (AMD EPYC).", "r²SCAN+rVV10 single point on a slab in our DFT code, with a search for lower electronic states, 2 runs (126 to 142 atoms): 262 to 325 s each on 16 vCPUs (AMD EPYC).", "optB88-vdW single point on a slab in our DFT code, with a search for lower electronic states, 2 runs (126 to 142 atoms): 91 to 369 s each on 16 vCPUs (AMD EPYC, Intel Xeon).", "RPBE single point on a slab in our DFT code, with a search for lower electronic states, 2 runs (126 to 142 atoms): 63 to 302 s each on 16 vCPUs (AMD EPYC, Intel Xeon).", "searches for saddles and their ends with a learned potential, and not DFT (142 atoms): 46 s on one shared H100.", "rev-vdW-DF2 force constants of an adsorbate by finite differences in our DFT code, 3 runs (142 atoms): 845 to 1,764 s each on 16 vCPUs (AMD EPYC, Intel Xeon)."]}